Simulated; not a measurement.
{"formula": "Zn2Fe7O12", "space_group": "I4_1/amd", "property": "effective masses", "method": {"name": "r²SCAN+U without spin–orbit coupling or phonons, as the bare bands' conductivity masses, averaged over each edge's carriers at 300 K", "program": "The DFT code and BoltzTraP2 26.3.1"}, "notes": ["A carrier's mass is the harmonic mean over directions.", "The distance to the next band is the least at one k-point, among the states within 0.1 eV of the edge.", "A density-of-states mass is that of one band with both spins which would hold as many carriers.", "The moments are held in their order, which a real crystal may have lost at 300 K. Another order, even of nearly the same energy, can halve or double a heavy mass.", "Values are capped at 50 mₑ. A heavier mass is only rough, and the interpolation's noise can make it far too light.", "These masses can depend strongly on the U, and with the same U two codes differed by a quarter in one of our tests. Real carriers in such a crystal may hop as small polarons, which are left out.", "The remaining notes are on the crystal's structure and ground state.", "In our tests on oxides, the gap in r²SCAN with a U missed measured ones by 0.5 eV on average, and was about as often too wide as too narrow.", "r²SCAN+U can choose the wrong magnetic order, or give one to a crystal that really has none."], "caution": "Some of these results are doubtful; see the notes after them.", "values": {"electron_mass_mₑ": 1.5, "electron_masses_by_direction_mₑ": {"in the ab plane": 1.5, "along c": 1.6}, "electron_density_of_states_mass_mₑ": 1.1, "effective_density_of_conduction_states_at_300_K_per_cm3": 2.8e+19, "conduction_bottom_at": "Γ", "distance_to_the_next_conduction_band_of_its_spin_eV": 0.02, "distance_to_the_conduction_bottom_of_the_other_spin_eV": 1.93, "hole_mass_mₑ": 6.0, "hole_masses_by_direction_mₑ": {"in the ab plane": 4.1, "along c": "over 50"}, "hole_density_of_states_mass_mₑ": 3.8, "effective_density_of_valence_states_at_300_K_per_cm3": 1.9e+20, "valence_top_at": "Γ", "distance_to_the_next_valence_band_of_its_spin_eV": 0.0, "distance_to_the_valence_top_of_the_other_spin_eV": 1.57}, "structure": {"origin_choice": 2, "cell": {"a": 5.968, "c": 25.561}, "sites": [["Zn", "8e", 0, 0.25, 0.2082], ["Fe", "4a", 0, 0.75, 0.125], ["Fe", "8c", 0, 0, 0], ["Fe", "16h", 0, 0.0003, 0.333], ["O", "16h", 0, 0.0184, 0.4129], ["O", "16h", 0, 0.0183, 0.7467], ["O", "16h", 0, 0.0199, 0.079]], "relaxed_in": "r²SCAN+U (U = 2.5 eV on Fe)", "starting_structure": "a calculated one from the Materials Project"}, "ground_state": {"method": "r²SCAN+U", "program": "dft", "energy_above_hull_meV_per_atom": 6, "magnetic_order": "ferrimagnetic"}, "notes_on_the_results": {"notes": ["Holes, whose edge lies at Γ: 4.14 mₑ in the ab plane and 76 along c, with a harmonic mean of 6.05. Their density-of-states mass, that of one band with both spins which would hold as many carriers as all their valleys do, is 3.85 mₑ. At the edge's own wavevector, the next band of its spin lies 0.03 eV lower. Among the states within 0.1 eV of the edge, that vertical distance falls to zero. The other spin's edge lies about 1.57 eV lower.", "The gap of these bands, 0.26 eV, is well under HSE06's, 0.72, but HSE06 can overstate the gaps of such compounds, so either may be the nearer.", "The real crystal may be a metal, without these band edges."], "on_the_method": {"known_error": "We have no test on magnets or on bands as narrow as its holes', whose masses depend strongly on the functional and the U, and whose real carriers often hop as small polarons."}}, "run_times": {"this_property": ["r²SCAN+U single point with band energies, 11 runs (42 atoms, 100 k-points, spin-polarised): from 24 s (bands at 2 k-points) to 1.9 min (bands at 108 k-points) on 16 vCPUs, summing to 14 min.", "BoltzTraP2, band interpolation and Boltzmann transport (42 atoms, 8 bands, 150 irreducible k-points): 10 s on 4 vCPUs (AMD EPYC).", "Together these used 3.6 vCPU-hours."]}}